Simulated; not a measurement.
{"formula": "CaAgGaF6", "space_group": "P-31c", "property": "lattice thermal conductivity", "of": {"temperature_K": 300}, "method": {"name": "harmonic phonons by finite displacements in r²SCAN", "program": "Our DFT code for the forces and phonopy 4.13 for the interpolation, with our own scripts for the force constants and sums", "known_error": "In our tests of r²SCAN, 11 of 136 crystals with a measured structure had an imaginary mode, and in 7 crystals whose lowest mode was at 20i to 73i cm⁻¹, VASP's lay within 9 cm⁻¹ of it."}, "notes": ["The remaining notes are on the crystal's structure and ground state.", "r²SCAN puts Cu's and Ag's filled d levels too high, so such a compound's gap is typically 1 to 2 eV too narrow, and can close."], "caution": "Some of these results are doubtful; see the notes after them.", "values": {"conductivity_W_per_m_K": null}, "structure": {"cell": {"a": 5.67, "c": 9.343}, "sites": [["Ag", "2b", 0, 0, 0], ["Ca", "2c", "1/3", "2/3", 0.25], ["Ga", "2d", "2/3", "1/3", 0.25], ["F", "12i", 0.048, 0.3937, 0.6379]], "relaxed_in": "r²SCAN", "starting_structure": "a calculated one from the Alexandria database"}, "ground_state": {"method": "r²SCAN", "program": "our DFT code", "energy_above_hull_meV_per_atom": 54, "magnetic_order": "none"}, "notes_on_the_results": {"notes": ["No conductivity was calculated, since the Boltzmann equation needs every phonon to be real.", "There are imaginary modes at 1 of the 4 wavevectors that were calculated. The lowest calculated mode is 21i cm⁻¹ at M. It has 40% of its kinetic energy on Ag, 33% on Ca and 26% on F. Ca moves furthest. So the crystal would probably distort at 0 K, unless zero-point motion prevents it. Heat can make such a structure stable, which harmonic phonons can't show."]}, "run_times": {"this_property": ["Our DFT code, r²SCAN single point (18 atoms, 96 k-points): 22 s on 4 vCPUs (AMD EPYC).", "Our DFT code, r²SCAN single point, 47 runs: from 10 s (18 atoms, 96 k-points) to 36 s (36 atoms, 48 k-points) on 16 vCPUs (AMD EPYC), summing to 16 min.", "Our DFT code, r²SCAN DFPT permittivity and Born charges with their ground state (18 atoms, 48 k-points, further k-points of its own for the field's response): 22 s on 16 vCPUs (AMD EPYC).", "phonopy, phonon spectrum and thermal properties from given force constants (18 atoms): 6 s on 4 vCPUs (AMD EPYC).", "phonopy, phonon density of states from given force constants (18 atoms): 3 s on 4 vCPUs (AMD EPYC).", "Together these used 4.3 vCPU-hours."]}}